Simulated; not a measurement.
{"guest": "F", "face": "CoAl(110)", "about": "F on the face and between the atoms under it. That bears on whether it gathers at the face of a growing film of CoAl, or is buried in it. The face was cut from the crystal with a = 2.84 Å, with Al and Co outermost. It's the face that NiAl and RhAl have lowest in rev-vdW-DF2, and its surface energy is 5% above that of CoAl's own lowest, (210), at the middle of the film's range of chemical potentials. In r²SCAN+rVV10 a thinner clean slab has a lower magnetic state, which isn't used.", "coverage": "7 F atoms in the cell, or 10.3 on each nm². One goes under the face while the others stay on their sites.", "method": "Plane-wave PAW DFT in VASP 6.6.1, with its usual datasets at 450 eV. rev-vdW-DF2 made the structures, from the proposals of the learned potential PET-MAD. RPBE, BEEF-vdW and r²SCAN+rVV10 are single points on those, with all lengths scaled to each one's own lattice. The face is an ideal one, in a small cell with no other defect, and energies are electronic unless they say otherwise. The slab is Al36Co36, 10.1 Å thick with its lowest 24 atoms held, in a cell of 0.68 nm² by 23.5 Å. Its k-mesh is 3×3 for structures and 4×4 shifted for energies, which are extrapolated from a Gaussian smearing of 0.2 eV, and have a dipole correction. The slab's runs have no spin, and each state was tested for a magnet from one start in rev-vdW-DF2. Against rev-vdW-DF2's, lengths are +1.3% in RPBE, +0.7% in BEEF-vdW, -0.7% in r²SCAN+rVV10. A depth is measured from the surface that a ball of radius 4 Å traces as it rolls over the film's nuclei. An atom is on the face where that is negative, shallow down to 2.15 Å, and deep from there to 4.3 Å.", "search": "PET-MAD relaxed 64 layers on the lone atom's sites, and DFT 3 of them. The layer is the lowest whose atoms all stay apart and on the face. The atom that goes under is PET-MAD's most weakly bound, among those whose removal moves no other by over 0.9 Å, if there are any. PET-MAD relaxed 147 starts of that atom, on the face and under it, and found 22 minima that leave the other atoms on their sites. DFT relaxed the lowest few of each zone, and also started in up to three shallow holes where PET-MAD has no minimum. A zone's state is the lowest that ended there. Any structure in which whole planes of the film had slid was set aside, even if lower, since these values are for the unfaulted film. PET-MAD then tried 53 bands between near minima, and 48 pushes of the atom. A top is the highest saddle that DFT converged on the lowest route that was found between two states, and was followed down on both sides. A route may begin at any site on the face whose depth is less than −0.8 Å, since moves along the face are taken to be easier. A lower state or route may exist, and a hop this near the face needn't have the bulk's barrier.", "known_errors": ["Our check against measurements, mostly quoted ones, had only lone atoms in pure metals, with no halogen and only two on a lattice site. It added the interstitials' zero-point energies. For the deepest H's energy against the enthalpy of solution in the bulk, in 14 cases (H), rev-vdW-DF2 was off by a mean 0.11 eV (24% of their mean size), and by 21% in the changes between them, which met our mark. The first figure is 42% in RPBE, 52% in BEEF-vdW and 23% in r²SCAN+rVV10. For the face's state against the deepest, beside the enthalpy of segregation, in 15 cases (C, S, Si and H), rev-vdW-DF2 was off by a mean 0.29 eV (23% of their mean size), and by 56% in the changes between them, which missed our mark. The first figure is 25% in RPBE, 25% in BEEF-vdW and 30% in r²SCAN+rVV10. Those on a lattice site were off by 0.70 eV (50%) and 0.75 eV (79%), against measurements that we had marked beforehand as weak.", "For the barriers against measured ones, most of which are of diffusion in the bulk and were set beside the inner hop's, in 15 cases (C, H, N and O), rev-vdW-DF2 was off by a mean 0.24 eV (18% of their mean size), and by 34% in the changes between them, which missed our mark. The first figure is 17% in RPBE, 19% in BEEF-vdW and 19% in r²SCAN+rVV10.", "In random samples, the differences between a case's states and tops moved by a mean 0.01 eV (1% of their mean size) and at most 0.10 eV, in 174 cases, with two more k-points each way in rev-vdW-DF2. Lone atoms' formation energies then moved by a mean 0.01 eV (1% of their mean size) and at most 0.14 eV, in 171 cases. The Bader charges' grid wasn't tested.", "Our DFT code, a second code with its own datasets, differed on the energies between states and tops by a mean 0.02 eV (1% of their mean size) and at most 0.14 eV, in 122 cases, and in r²SCAN+rVV10 by a mean 0.02 eV (1% of their mean size) and at most 0.15 eV, in 122 cases. It didn't repeat the formation energies.", "On lattice sites, a larger slab moved those differences in rev-vdW-DF2 by a mean 0.11 eV (13% of their mean size) and at most 0.53 eV, in 18 cases, and the formation energies by a mean 0.09 eV (5% of their mean size) and at most 0.59 eV, in 20 cases.", "Between the atoms, a larger slab moved those differences in rev-vdW-DF2 by a mean 0.08 eV (4% of their mean size) and at most 0.37 eV, in 9 cases, and the formation energies by a mean 0.05 eV (4% of their mean size) and at most 0.20 eV, in 9 cases.", "With three times the starts, on the same potential, 1 of 119 states and 1 of 15 tops were new or over 0.05 eV lower."], "states": {"on the face": {"mean_formation_energy_eV": {"from": "HF less ½ H2, in the gas", "rev-vdW-DF2": -1.04, "RPBE": -0.69, "BEEF-vdW": -0.98, "r²SCAN+rVV10": -1.18, "range": "0.49 eV, 50% of their mean size", "signs": "agree"}, "in_rev-vdW-DF2": {"depth_Å": -1.62, "height_over_the_clean_face's_outermost_atoms_Å": 1.24, "nearest_neighbours_Å": {"Al": [1.78], "Co": [2.21, 2.22]}, "nearest_other_guest_Å": 2.51, "bader_charge_e": -0.79, "largest_move_of_a_film_atom_Å": 0.31, "strain_energy_of_the_film_without_its_guests_on_the_structures_mesh_eV": 0.66, "wavenumbers_cm-1": "170 253 464", "it_and_its_neighbours_Å": "F 0.00 0.00 1.24; Al -1.30 -0.46 0.12; Co 1.22 -1.08 -0.26; Co 0.26 1.61 -0.27; F 1.66 2.13 1.30; F -0.40 -4.65 1.26; F -1.33 -2.13 1.27; F 3.42 -3.29 1.30; F -2.37 0.83 1.27; F 2.62 -0.61 1.30"}}, "shallow": "No minimum was found that leaves the other atoms on their sites. DFT's starts there ended 3 with a further guest on another site.", "deep": {"energy_over_that_on_the_face_eV": {"rev-vdW-DF2": 3.88, "RPBE": 3.98, "BEEF-vdW": 4.03, "r²SCAN+rVV10": 4.41, "range": "0.53 eV, 13% of their mean size", "signs": "agree"}, "in_rev-vdW-DF2": {"depth_Å": 2.32, "height_over_the_clean_face's_outermost_atoms_Å": -2.31, "nearest_neighbours_Å": {"Co": [1.91, 1.91], "Al": [1.93, 1.93, 2.25]}, "nearest_other_guest_Å": 4.2, "bader_charge_e": -0.99, "largest_move_of_a_film_atom_Å": 0.51, "strain_energy_of_the_film_without_its_guests_on_the_structures_mesh_eV": 2.68, "wavenumbers_cm-1": "232 289 526", "it_and_its_neighbours_Å": "F 0.00 0.00 -2.31; Co -0.84 1.65 -1.88; Co 0.40 -1.82 -1.89; Al 1.81 0.63 -2.08; Al -0.16 -0.06 -4.24; Al -2.12 -0.75 -2.12; F -1.41 1.03 1.51; F 2.40 2.33 1.35; F -4.17 -2.99 1.35; F -2.42 3.65 1.47; F 3.39 -0.31 1.34; F -0.45 -1.70 1.50"}}}, "barriers": {"rates": "By transition-state theory for one atom, at kT/h over the highest in free energy of the top and the two states, with no tunnelling or count of equivalent paths. Only that atom vibrates, harmonically and as in rev-vdW-DF2, with modes under 50 cm⁻¹ raised to that. At a top it has the two modes across its own motion.", "°C": [200, 300, 400], "from the face to the deep state": {"route": "PET-MAD's route has 4 saddles, of which DFT tried the highest 2. DFT tried the tops of 2 routes.", "inward": {"barrier_eV": {"rev-vdW-DF2": 3.92, "RPBE": 4.01, "BEEF-vdW": 4.06, "r²SCAN+rVV10": 4.41, "range": "0.49 eV, 12% of their mean size"}, "rev-vdW-DF2_zero_point_change_to_the_top_eV": 0.0, "rev-vdW-DF2_prefactor_at_300_°C_per_s": "3.2e+12", "log10_rate_constant_per_s": {"rev-vdW-DF2": [-29.2, -21.9, -16.8], "RPBE": [-30.2, -22.8, -17.5], "BEEF-vdW": [-30.8, -23.2, -17.9], "r²SCAN+rVV10": [-34.3, -26.1, -20.4], "range": [5.1, 4.2, 3.6]}}, "outward": {"no_single_barrier_or_rate": "On PET-MAD the route passes a minimum 4.1 eV under this state, at a depth of -1.6 Å, from which it has to climb 0.7 eV. If it is that deep, it would hold the atom, and the top's height wouldn't give the time that this way takes.", "top_over_this_state_eV": {"rev-vdW-DF2": 0.04, "RPBE": 0.04, "BEEF-vdW": 0.04, "r²SCAN+rVV10": -0.02, "range": "0.06 eV, of values near zero"}}, "top_in_rev-vdW-DF2": {"depth_Å": 2.11, "height_over_the_clean_face's_outermost_atoms_Å": -1.99, "nearest_neighbours_Å": {"Al": [1.86, 2.21], "Co": [1.87, 1.87]}, "nearest_other_guest_Å": 3.83, "bader_charge_e": -0.96, "largest_move_of_a_film_atom_Å": 0.52, "strain_energy_of_the_film_without_its_guests_on_the_structures_mesh_eV": 2.63, "wavenumbers_cm-1": "311 587", "it_and_its_neighbours_Å": "F 0.00 0.00 -1.99; Al -1.76 -0.60 -2.11; Co 0.92 -1.63 -2.01; Co -0.32 1.84 -2.01; Al 0.26 0.10 -4.18; F -1.01 1.17 1.53; F 2.82 2.50 1.35; F -3.76 -2.83 1.35; F 0.88 -4.20 1.43; F 3.80 -0.15 1.35; F -0.06 -1.55 1.52"}, "minima_on_its_two_sides_in_rev-vdW-DF2": {"outer": {"is": "with a further guest on another site", "depth_Å": -1.61, "eV_against_the_top_on_the_structures_mesh": -3.6}, "inner": {"is": "deep", "depth_Å": 2.32, "eV_against_the_top_on_the_structures_mesh": -0.06}}}}, "doubts": ["Some of these results are doubtful; see the notes after them."], "notes_on_the_results": {"doubts": ["The state on the face is 0.09 eV lower with spin in rev-vdW-DF2, with a moment of 2.1 μB. Every method's energy includes that gain, and the structure wasn't relaxed with it.", "The state on the face isn't the lowest that was found. A structure with a further guest on another site lies 0.15 eV lower, in rev-vdW-DF2 on the structures' mesh, and such structures weren't sought for themselves."]}, "run_times": ["rev-vdW-DF2 single points on a crystal at several volumes in VASP (2 atoms): 338 s on 16 vCPUs (AMD EPYC).", "RPBE single points on a crystal at several volumes in VASP (2 atoms): 24 s on 16 vCPUs (AMD EPYC).", "BEEF-vdW single points on a crystal at several volumes in VASP (2 atoms): 388 s on 16 vCPUs (AMD EPYC).", "r²SCAN+rVV10 single points on a crystal at several volumes in VASP (2 atoms): 83 s on 16 vCPUs (AMD EPYC).", "a search with the learned potential PET-MAD, 8 runs (72 to 79 atoms): 20 to 3,271 s each on 16 vCPUs (AMD EPYC, Intel Xeon).", "rev-vdW-DF2 relaxation of a slab in VASP, with the learned potential PET-MAD choosing the steps, 18 runs (72 to 79 atoms): 583 to 5,687 s each on 16 vCPUs (AMD EPYC, Intel Xeon).", "rev-vdW-DF2 single point on a slab in VASP, with Bader's charges by critic2, 6 runs (72 to 79 atoms): 681 to 1,090 s each on 16 vCPUs (AMD EPYC, Intel Xeon).", "RPBE, BEEF-vdW and r²SCAN+rVV10 single points on a slab in VASP, 4 runs (72 to 79 atoms): 1,987 to 3,101 s each on 16 vCPUs (AMD EPYC, Intel Xeon).", "rev-vdW-DF2 test for spin in VASP (72 atoms): 4,205 s on 16 vCPUs (Intel Xeon).", "rev-vdW-DF2 test for spin, force constants of a guest, and single point without it in VASP, 3 runs (79 atoms): 3,036 to 11,894 s each on 16 vCPUs (AMD EPYC, Intel Xeon).", "rev-vdW-DF2 search for a saddle in VASP, with the learned potential PET-MAD choosing the steps, 3 runs (79 atoms): 1,634 to 2,395 s each on 16 vCPUs (AMD EPYC, Intel Xeon).", "rev-vdW-DF2 relaxations from a saddle's two sides in VASP, with the learned potential PET-MAD choosing the steps (79 atoms): 4,545 s on 16 vCPUs (AMD EPYC).", "rev-vdW-DF2 band between two minima in VASP, with the learned potential PET-MAD choosing the steps (79 atoms): 26,741 s on 32 vCPUs (AMD EPYC).", "rev-vdW-DF2 relaxation of a molecule, and its single points in four functionals, in VASP, 2 runs (2 atoms): 132 to 278 s each on 16 vCPUs (AMD EPYC, Intel Xeon)."]}